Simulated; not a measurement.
{"fragment": "CHNH2", "formula": "CH3N", "face": "NiAl(100)", "about": "Part of a network of reactions for the thermal atomic layer deposition of NiAl on itself. The slab was cut from the crystal at rev-vdW-DF2's lattice (a = 2.881 Å), and is 8.6 Å thick, with its lowest 57% of atoms held and Al outermost. In rev-vdW-DF2 its surface energy is 26% above that of the lowest face that was tried, (110), at chemical potentials midway between those of the film's equilibria with its two neighbouring solids. In rev-vdW-DF2's tests of this slab with Cl, CO and an adatom, a finer k-mesh than the energies' moved an energy of adsorption by up to 0.02 eV (1.4%), a wider cell (where the site was the same) by 0.007 eV (0.4%), and more held layers by 0.03 eV (1.9%), where the percentages are of those energies' mean size.", "method": "Plane-wave PAW DFT. rev-vdW-DF2 made the structures and vibrations, from starts that learned potentials proposed, and r²SCAN+rVV10, optB88-vdW and RPBE are single points on those structures. optB88-vdW is close kin to rev-vdW-DF2, so their agreement shows little, and RPBE has no dispersion, so it binds large fragments too weakly. A star marks what is adsorbed. Each fragment is alone in its cell on a clean face, where a film that grows is crowded and rough. Energies are electronic, with no zero-point energy unless they say so. The slab is Al48Ni36, with its lowest 48 atoms held, in a cell of 1.00 nm² by 25 Å, with a dipole correction. Its k-mesh is 2×2 shifted for structures and 3×3 shifted for energies, which are extrapolated from a Gaussian smearing of 0.2 eV. Each energy had a search for lower electronic states. rev-vdW-DF2's also tested for a magnet, and the other methods have spin only where it found one. Free molecules and solids were relaxed in rev-vdW-DF2 too, in cells and meshes of their own, and each method has one cutoff for them and the slab. Atoms count as bonded within 1.22 times the sum of their covalent radii plus 0.1 Å, and hollows of different stacking aren't told apart. Wavenumbers are with the slab held still, so by the reduced mass the stretch of a bond to one of its atoms is too low, by up to about half where that atom is much the lighter.", "search": "The learned potential PET-MAD relaxed 40 starts, which were made by docking it at random sites. It then tried 16 changes to the lowest. Another learned potential relaxed 96 more starts. DFT relaxed 2 of the proposed structures.", "known_errors": ["Against 9 binding energies of H, O and small molecules on Ru, Rh and Ir, derived from measurements, the mean absolute error was 0.33 eV (29% of the mean size) in rev-vdW-DF2, 0.49 (43%) in r²SCAN+rVV10, 0.33 (29%) in optB88-vdW and 0.29 (25%) in RPBE. In rev-vdW-DF2, all of them were too strong. RPBE's error is mostly that of NH₃ and two alkanes, which it binds too weakly or not at all. In rev-vdW-DF2, 7 differences between them of over 0.2 eV (0.61 on average) were 25% off, and 100% had the right sign. So rev-vdW-DF2 missed our pass mark (0.2 eV and 25%, with differences under 50% off and 85% right in sign). Trends between faces are barely tested. No measured case had a halogen, a precursor or a large ligand, or was on Mo or a compound.", "A random 75 early fragments were searched again, about three times as hard and from another seed. In rev-vdW-DF2 that found a state over 0.1 eV lower (3% of a mean formation energy) in 6 of them, by at most 0.8 eV. The larger ones among them had had about 50 to 65 starts on PET-MAD, where later ones have 112."], "formation_energy_eV": {"reaction": "CH4(g) + NH3(g) → CHNH2* + 2 H2(g)", "rev-vdW-DF2": 0.25, "r²SCAN+rVV10": 0.34, "optB88-vdW": 0.17, "RPBE": 0.97, "range": "0.80 eV, 185% of their mean size (0.17 eV without RPBE)", "signs": "agree"}, "in_rev-vdW-DF2": {"bonded": "C to 2 Al; N to 1 Al", "bonds_to_the_slab_Å": {"C1–Al(s)": [2.01, 2.08], "N3–Al(s)": [2.06]}, "own_bonds_Å": {"C1–H2": 1.1, "C1–N3": 1.53, "N3–H4": 1.03, "N3–H5": 1.03}, "bader_charge_e": -1.5, "bader_charges_e": {"C1": -1.01, "H2": 0.0, "N3": -1.2, "H4": 0.35, "H5": 0.36}, "work_function_eV": {"clean": 4.22, "with_it": 3.69}, "largest_move_of_a_slab_atom_Å": 0.34, "poses_and_their_eV_above_it_on_the_structures_mesh": [["C to 2 Al; N to 1 Al", 0.0], ["C to 2 Al", 0.72]], "structure_Å": "C1 0.00 0.00 1.54; H2 -0.46 0.35 2.48; N3 0.92 -1.19 1.83; H4 1.78 -0.91 2.34; H5 0.42 -1.84 2.45; Al(s) 0.57 1.45 0.16; Al(s) -1.15 -0.61 0.01; Al(s) 1.33 -2.12 0.04"}, "run_times": ["a search for a fragment's poses with the learned potential PET-MAD (89 atoms): 132 s on 16 vCPUs (AMD EPYC).", "relaxations with a learned potential, and not DFT (89 atoms): 12 s on one shared H100.", "rev-vdW-DF2 relaxation of a slab, 3 runs (84 to 89 atoms): 53 to 56 s each on 16 vCPUs (AMD EPYC, Intel Xeon).", "rev-vdW-DF2 single point on a slab, with a search for lower electronic states, 3 runs (84 to 89 atoms): 25 to 516 s each on 16 vCPUs (AMD EPYC, Intel Xeon).", "r²SCAN+rVV10 single point on a slab, with a search for lower electronic states, 2 runs (84 to 89 atoms): 214 to 366 s each on 16 vCPUs (Intel Xeon).", "optB88-vdW single point on a slab, with a search for lower electronic states, 2 runs (84 to 89 atoms): 37 to 41 s each on 16 vCPUs (AMD EPYC).", "RPBE single point on a slab, with a search for lower electronic states, 2 runs (84 to 89 atoms): 35 to 58 s each on 16 vCPUs (AMD EPYC, Intel Xeon).", "rev-vdW-DF2 force constants of an adsorbate by finite differences in the DFT code (89 atoms): 344 s on 16 vCPUs (AMD EPYC)."]}